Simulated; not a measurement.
{"formula": "Ca2ScWO6", "space_group": "P2_1/c", "property": "surface energy and band edges", "of": {"face": "(0 1 0)", "termination": "O, with O at 0.61 Å beneath it as cut"}, "method": {"name": "r²SCAN+U (U = 3 eV on W) on a slab", "program": "dft"}, "notes": ["The cut isn't flat, but goes round some atoms.", "The cut breaks 18.6 Ca–O (2.36 to 2.73 Å) and 9.3 Sc–O (2.08 to 2.14 Å) bonds per nm², for the two new faces together.", "In the slab, the orbitals that have a U started from the crystal's own filling. The free atoms were slightly shaken. The outer ions' other fillings weren't searched, and one may lie lower.", "The slab is bare and stoichiometric. A learned potential (PET-OMat) chose its cut and starting positions, from which r²SCAN+U relaxed it.", "The values leave out spin–orbit coupling.", "The remaining notes are on the crystal's structure and ground state.", "The gap in r²SCAN+U may be too narrow, but a U on Mo or W can also open a gap in a crystal that is really a metal.", "The magnetic orders were compared without spin–orbit coupling, which is strong on W, and can change which is lowest.", "r²SCAN+U can choose the wrong magnetic order, or give one to a crystal that really has none.", "A U can give moments to a compound with one d electron that really has none, as it does the metal SrVO₃, and VO₂, whose ions really pair."], "caution": "Some of these results are doubtful; see the notes after them.", "structure": {"cell": {"a": 5.461, "b": 5.633, "c": 9.631, "beta": 125.2}, "sites": [["Ca", "4e", 0.2435, 0.0533, 0.752], ["Sc", "2a", 0, 0, 0], ["W", "2d", 0.5, 0, 0.5], ["O", "4e", 0.1674, 0.1874, 0.4554], ["O", "4e", 0.2552, 0.7044, 0.4486], ["O", "4e", 0.3504, 0.0324, 0.2556]], "relaxed_in": "r²SCAN+U (U = 3 eV on W)", "starting_structure": "a calculated one from the Alexandria database", "slab": {"atoms": 40, "thickness_A": 11.3, "surface_cell": {"a": 5.46, "b": 7.87, "gamma": 89.3}}}, "values": {"surface_energy_J_per_m2": null, "ionisation_energy_eV": null, "electron_affinity_eV": null}, "ground_state": {"method": "r²SCAN+U", "program": "dft", "energy_above_hull_meV_per_atom": 18, "magnetic_order": "ferromagnetic", "kind_of_order_is_decided_in_this_method": false}, "notes_on_the_results": {"notes": ["The slab, or the cell that it's set against, may not have kept the crystal's state of spins and orbitals. So its figures are unreliable, and none is given as a value.", "The remaining notes are on the crystal's structure and ground state.", "The lowest calculated mixture of competing phases rests on the fitted energy of W, with which that metal's compounds are usually off by 0.1 eV for each of its atoms, and seldom by over 0.3. Alloys and other metal-rich compounds of W are left out in r²SCAN+U, and one of them might lower the mixture.", "The magnetic order is undecided, since the lowest states are too close to rank with confidence.", "The gap depends on the order: in r²SCAN+U and on the same k-points, another state, with opposed spins and no net moment, has a gap that is 0.32 eV wider."], "on_the_method": {"known_error": "None applies, since it gives no value."}}, "run_times": {"this_property": ["The learned potential PET-OMat, first guess at the structure, which DFT may not use (20 atoms): 8 s on 4 vCPUs (AMD EPYC).", "The learned potential PET-OMat, screening and relaxations of candidate slabs, 3 runs (at most 96 atoms): from 1.8 min (1 face) to 5.6 min (14 faces) on 16 vCPUs (AMD EPYC), summing to 9.5 min.", "r²SCAN+U single point, 15 runs (spin-polarised): from 10 s (20 atoms, 60 k-points) to 4.1 min (60 atoms, 30 k-points, cell with vacuum) on 16 vCPUs (Intel Xeon), summing to 17 min.", "r²SCAN+U relaxation in a fixed cell, 10 runs (spin-polarised): from 40 s (20 atoms, 60 k-points, 6 steps) to 5.0 min (40 atoms, 9 k-points, cell with vacuum, 16 steps) on 16 vCPUs (Intel Xeon), summing to 25 min.", "r²SCAN+U single point with band energies, 3 runs (60 atoms, spin-polarised, cell with vacuum): from 3.6 min (12 k-points, bands at 29 k-points) to 4.6 min (30 k-points, bands at 38 k-points) on 16 vCPUs (Intel Xeon), summing to 12 min.", "r²SCAN+U single point with band energies (20 atoms, 36 k-points, bands at 1 k-point, spin-polarised): 45 s on 4 vCPUs (Intel Xeon).", "HSE06 single point with band energies, 2 runs (20 atoms, 36 k-points, bands at 2 k-points, spin-polarised): 83 s to 1.7 min each on 16 vCPUs (Intel Xeon).", "PBEsol+U single point, 2 runs (20 atoms, 12 k-points, spin-polarised): 10 to 12 s each on 4 vCPUs (AMD EPYC).", "PBEsol+U search for the lowest filling of the orbitals (20 atoms, 12 k-points, spin-polarised, light settings): 1.7 min on 4 vCPUs (AMD EPYC).", "HSE06 single point, 3 runs (40 atoms, spin-polarised, cell with vacuum): from 31 min (9 k-points) to 83 min (6 k-points) on 16 vCPUs (Intel Xeon), summing to 2.6 h.", "Together these used 59 vCPU-hours.", "These runs were for 4 cuts of its faces together."]}}